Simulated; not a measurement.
{"formula": "InGa3As4", "space_group": "P-43m", "property": "core-level shift in X-ray photoemission", "of": {"line": "Ga 2p", "reference": "gallium, in space group 64"}, "method": {"name": "r²SCAN without spin–orbit coupling, with a core electron taken out of one atom in a supercell of 32 atoms, and the valence electrons relaxed (ΔSCF). Our own script subtracts the reference crystal's result", "program": "VASP 6.6.1, with our DFT code and pydefect 0.10.1 for a charged supercell's images", "known_error": "In our tests on 31 lines of mostly covalent crystals with a gap and no oxygen or halogen, it missed the measured shifts by 0.3 eV on average, usually too high, and by about 0.9 in diamond, AlN and ZnS, while in ionic oxides most shifts were about 1 eV too high."}, "notes": ["The hole leaves the supercell charged. The screening part includes a correction of +0.19 eV for its periodic images, with the electrons' permittivity of 12.0 that our DFT code gives in r²SCAN.", "Counted from the valence band's top, as the known error's measurements of such crystals are too, a shift tells as much of that top as of the atom's charge. Counted from the Fermi level, as most spectra are, the line would lie higher by up to that top's real distance from the conduction band. The top is r²SCAN's, whose error differs between kinds of state, so a small shift between two crystals with unlike tops may be the functional's.", "A positive shift is a higher binding energy than the reference's. The initial-state part is from the level's depth in the ground state, and the screening part is positive where the hole is screened less well than in the reference. Satellites, vibrations and surfaces are left out.", "The level's depth is from the crystal's own cell, and the screening part from two runs of the supercell with the same settings, with the hole and without. There the hole's atom is a species of its own, and the others may have softer PAW files.", "The reference was calculated at its measured structure."], "caution": "The crystal's structure or ground state is in some doubt; see the notes after the results.", "values": {"binding_energy_from_the_valence_band_top_eV": 1116.69, "binding_energy_shift_eV": 0.29, "initial_state_part_eV": -0.27, "screening_part_eV": 0.56, "counted_from": "the valence band's top", "reference_counted_from": "the Fermi level"}, "structure": {"cell": {"a": 5.757}, "sites": [["In", "1a", 0, 0, 0], ["Ga", "3c", 0, 0.5, 0.5], ["As", "4e", 0.2596, 0.2596, 0.2596]], "relaxed_in": "r²SCAN+rVV10", "starting_structure": "an ordered model of a disordered alloy, made by putting other elements into a structure from the Materials Project or the Crystallography Open Database and relaxing it with the learned potential PET-OMat"}, "ground_state": {"method": "r²SCAN+rVV10", "program": "our DFT code", "energy_above_hull_meV_per_atom": 20, "magnetic_order": "none"}, "notes_on_the_results": {"notes": ["The remaining notes are on the crystal's structure and ground state.", "At its size, the gap in r²SCAN+rVV10 is typically 20 to 40% too narrow, by our tests, and can be under half the real one."]}, "run_times": {"this_property": ["Our DFT code, r²SCAN DFPT permittivity and Born charges with their ground state (8 atoms, 256 k-points, further k-points of its own for the field's response): 20 s on 16 vCPUs (AMD EPYC).", "pydefect, image-charge correction: 3 s on 4 vCPUs (AMD EPYC).", "Its runs, timed or not, include those on its reference."]}}